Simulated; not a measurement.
{"formula": "MgV2O5", "space_group": "Cmcm", "property": "altermagnetism and spin splitting", "method": {"name": "r²SCAN+U (U = 1 eV on V)", "program": "dft", "known_error": "Its classing of a given order agreed with a second analysis for all 137 antiferromagnets in our tests, so it is as sure as the calculated order and structure."}, "notes": ["These values belong to the calculated collinear order, which may well not be the real one, and another order would have others.", "In the calculated order, spins are opposed in half of the V–V pairs at 2.99 Å and in all at 3.37 Å. The real crystal's pattern can be another.", "The remaining notes are on the crystal's structure and ground state.", "r²SCAN+U can choose the wrong magnetic order, or give one to a crystal that really has none.", "A U can give moments to a compound with one d electron that really has none, as it does the metal SrVO₃, and VO₂, whose ions really pair."], "caution": "Some of these results are doubtful; see the notes after them.", "structure": {"cell": {"a": 3.672, "b": 9.989, "c": 11.024}, "sites": [["Mg", "4c", 0, 0.1111, 0.25], ["V", "8f", 0, 0.1999, 0.5972], ["O", "4c", 0, 0.6981, 0.25], ["O", "8f", 0, 0.041, 0.6274], ["O", "8f", 0, 0.2361, 0.0779]], "relaxed_in": "r²SCAN+U (U = 1 eV on V)", "starting_structure": "a calculated one from the Materials Project"}, "values": {"is_altermagnet": false, "largest_spin_moment_within_a_sphere_μB": 0.7, "best_other_order_less_best_altermagnet_meV_per_magnetic_atom": null}, "ground_state": {"method": "r²SCAN+U", "program": "dft", "energy_above_hull_meV_per_atom": 20, "magnetic_order": "antiferromagnetic"}, "notes_on_the_results": {"notes": ["It isn't an altermagnet, since a translation takes one spin's atoms to the other's, which makes the two spins' bands the same at every k-point. Of the orders that were searched, the best altermagnet lies within 0.5 meV per V of it, which is too close to rank. That compares the best order of each sort on the structure and k-points of the search's rougher runs, and so leaves out what each gains by relaxing."]}}